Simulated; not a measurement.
{"formula": "TiVAs2", "space_group": "P-3m1", "property": "Bader charges", "method": {"name": "r²SCAN, with Bader's analysis of the density", "program": "our DFT code", "known_error": "In our tests on over 100 crystals, our DFT code's and VASP's mean charges of an element differed by 0.01 e in the median, and by about 0.3 e at most, in perchlorates, where our DFT code's match a calculation with all the electrons."}, "notes": ["A Bader charge is not an oxidation state: in a salt it's usually smaller, and in an alloy it also counts how the atoms share the space.", "Our own script averages the atoms' charges, and gives any maximum of the density on a bond between two like atoms of a non-metal or metalloid to those atoms.", "Electrons between the atoms, as in an electride, count as an atom's unless the density has a maximum there.", "The remaining notes are on the crystal's structure and ground state.", "A non-collinear magnetic order, of which none was calculated, may be lower.", "r²SCAN can give a metal moments that are too large, or that the real one lacks, and can choose the wrong order."], "caution": "The crystal's structure or ground state is in some doubt; see the notes after the results.", "values": {"mean_charges_e": {"Ti": 1.48, "V": 1.15, "As": -1.31}, "mean_basin_volumes_Å3": {"Ti": 10.2, "V": 11.1, "As": 23.9}}, "structure": {"cell": {"a": 3.62, "c": 6.082}, "sites": [["Ti", "1a", 0, 0, 0], ["V", "1b", 0, 0, 0.5], ["As", "2d", "1/3", "2/3", 0.2526]], "relaxed_in": "r²SCAN", "starting_structure": "a calculated one from the Materials Project"}, "ground_state": {"method": "r²SCAN", "program": "our DFT code", "energy_above_hull_meV_per_atom": 6, "magnetic_order": "antiferromagnetic"}, "notes_on_the_results": {"notes": ["The remaining notes are on the crystal's structure and ground state.", "In its magnetic order, a distortion strains the crystal by up to 0.2% and shifts atoms by up to 0.04 Å, which is averaged out in the structure that is given."]}, "run_times": {"this_property": ["Our DFT code, r²SCAN single point with Bader charges (16 atoms, 1,152 k-points, spin-polarised): 2.5 min on 16 vCPUs (AMD EPYC)."]}}